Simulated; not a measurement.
{"material": "amorphous Zr₄₆Hf₃₇Al₁₇ oxide", "family": "amorphous high-κ oxides", "design": {"base": "Zr", "second": "Hf", "second_percent": 37, "third": "Al", "third_percent": 17, "fourth": null, "fourth_percent": 0, "nitrogen": 0}, "nominal_atomic_percent": {"Al": 5.83, "Hf": 12.69, "O": 65.69, "Zr": 15.78}, "method": "One cell of this glass, which learned potentials quenched from the melt and DFT then relaxed. One cell's values scatter about the glass's. Springs kept the hot anions from pairing. So fast a quench leaves more disorder than a real glass has, and the composition may really crystallise or unmix. VASP then calculated the cells in r²SCAN+rVV10 at one k-point, without spin. A cell counts as relaxed if no force is over 0.15 eV/Å. A learned potential proposes how the ions follow a strain or a field, and directions in which it slides are pinned. That can leave one cell's modulus a fifth too high. The moduli are Voigt's averages, an upper bound. Neighbours are counted within 1.32 times the cation's usual distance to its three nearest anions, and their means are over the cations. The mean bond length averages each kind of bond's median. The formation energy is from the elements' crystals and molecules, whose runs had their own cutoff and k-meshes, with no correction. The electrons' responses are plain r²SCAN's. The spectrum is of independent electrons on a finer mesh, with the empty bands raised by HSE06's shift. Tauc's line is fitted where α is 30,000 to 200,000 per cm, and no gap is given where it ends well below the cells' lowest transitions. The index is at 633 nm, from ε∞ in a finite field, with that spectrum's dispersion.", "check_against_measurements": {"summary": "Against measurements on dense films and bulk glasses of oxides and oxynitrides, this method's mean error, and its root-mean-square error in a change, were: density 1% low and 5% (45 cases); Young's modulus 18% low and 21% (29 cases); index 1% high and 3% (34 cases); dielectric constant κ 3% low and 37% (76 cases); Tauc gap 13% low and 23% (31 cases, and 1 with no value). Over amorphous materials of all sorts, they were 1% high and 2% for 50 bond lengths, and 1% high and 13% for 53 coordination numbers. No formation energy or thermal conductivity was compared.", "properties": {"density": {"bar": "met", "least_change_taken_as_resolved": "12%"}, "Young's modulus": {"bar": "missed, with an error in a change of 21% (23% among films), against a bar of 11% and 64% for predicting no change", "least_change_taken_as_resolved": "26%"}, "refractive index": {"bar": "missed, with an error in a change of 4.1% among films, against a bar of 3.5% and 19% for predicting no change", "least_change_taken_as_resolved": "7%"}, "dielectric constant κ": {"bar": "missed, with an error in a change of 37% (45% among films), against a bar of 15% and 90% for predicting no change", "least_change_taken_as_resolved": "57%"}, "Tauc gap": {"bar": "missed, with an error in a change of 23%, against a bar of 9% and 39% for predicting no change", "least_change_taken_as_resolved": "26%"}, "mean bond length": {"bar": "missed, with an error in a change of 2.7% among films, against a bar of 2% and 22% for predicting no change", "least_change_taken_as_resolved": "4%"}, "mean coordination number": {"bar": "missed, with an error in a change of 13% (15% among films), against a bar of 10% and 69% for predicting no change", "least_change_taken_as_resolved": "17%"}}}, "known_limit": "In the comparison with measurements, five of nine films with much La or Zr had a calculated κ of 1.6 to 1.8 times the measured one, though two of LaLuO₃ had a third too little. So a rise in κ that comes from adding either may not be real.", "atoms_in_the_cell": {"Al": 6, "Hf": 13, "O": 67, "Zr": 16}, "density_g_per_cm3": 6.733, "youngs_modulus_gpa": 146.256, "mean_coordination": 6.114, "mean_bond_length_angstrom": 2.077, "formation_energy_ev_per_atom": -3.601, "static_dielectric_constant": 19.469, "refractive_index": 2.092, "tauc_gap_ev": 5.344, "bulk_modulus_gpa": 125.293, "shear_modulus_gpa": 56.017, "electronic_dielectric_constant": 4.244, "hse06_gap_between_levels_at_gamma_ev": 5.128, "failures": [], "structure_from_the_learned_potential": {"cubic_cell_side_angstrom": 10.738, "positions_angstrom": {"Al": [[5.547, 5.622, 4.293], [8.993, 1.794, 1.485], [4.057, 5.757, 1.706], [3.617, 4.921, 6.536], [0.07, 8.004, 7.197], [3.82, 0.156, 4.118]], "Hf": [[1.384, 8.045, 1.941], [1.853, 10.404, 8.276], [1.938, 2.491, 5.942], [7.059, 10.159, 0.038], [3.203, 3.118, 3.193], [10.124, 8.141, 10.087], [6.851, 9.667, 5.487], [7.501, 7.544, 8.062], [0.78, 10.408, 4.731], [8.942, 9.231, 2.86], [2.912, 3.352, 0.029], [5.299, 4.96, 9.213], [4.286, 1.706, 8.099]], "O": [[7.346, 8.558, 1.349], [5.784, 6.478, 1.667], [3.314, 3.269, 7.332], [6.721, 3.88, 8.197], [2.649, 9.409, 4.503], [8.324, 0.198, 1.7], [5.923, 6.862, 9.103], [0.9, 2.917, 0.711], [3.277, 7.706, 9.91], [0.201, 1.502, 5.758], [7.43, 2.175, 4.366], [10.638, 6.811, 5.813], [9.304, 4.952, 1.076], [0.927, 8.705, 8.87], [5.112, 9.147, 0.271], [3.373, 7.359, 2.122], [0.897, 4.143, 6.626], [2.717, 0.858, 6.903], [3.679, 5.721, 8.113], [9.676, 0.25, 3.947], [8.22, 6.111, 6.815], [3.93, 10.594, 9.177], [6.782, 10.015, 3.449], [7.984, 0.131, 6.497], [4.237, 10.141, 2.557], [9.045, 9.872, 10.08], [3.341, 1.947, 1.461], [9.466, 1.964, 10.579], [0.024, 0.785, 8.412], [2.034, 9.721, 0.987], [4.6, 4.698, 3.105], [0.169, 6.47, 8.289], [9.236, 8.63, 7.835], [1.612, 4.286, 9.477], [4.759, 1.776, 3.714], [5.739, 0.733, 0.849], [2.835, 6.442, 5.696], [3.936, 5.198, 10.731], [8.716, 3.186, 6.453], [5.275, 7.41, 4.213], [2.227, 1.552, 9.58], [0.839, 6.167, 2.994], [9.802, 2.73, 2.675], [5.979, 8.23, 6.752], [10.145, 8.607, 1.266], [8.642, 6.989, 2.767], [1.163, 3.523, 3.769], [9.869, 4.681, 4.768], [7.205, 5.096, 4.39], [2.534, 4.491, 1.776], [8.351, 8.455, 4.846], [0.921, 6.853, 0.276], [8.466, 7.002, 9.9], [4.646, 2.926, 9.676], [9.512, 3.842, 8.907], [5.287, 4.938, 5.953], [2.35, 1.225, 4.239], [0.251, 8.877, 3.517], [6.787, 4.774, 10.631], [6.786, 9.373, 8.907], [7.384, 1.193, 9.294], [4.884, 10.154, 5.331], [3.015, 4.034, 5.059], [7.418, 2.599, 1.355], [0.721, 9.548, 6.519], [5.652, 1.85, 6.727], [3.25, 8.852, 7.446]], "Zr": [[9.446, 2.336, 4.636], [6.437, 1.288, 2.68], [4.684, 8.576, 8.943], [8.713, 6.395, 4.648], [3.652, 0.044, 0.645], [0.328, 2.556, 9.546], [1.199, 5.438, 4.812], [5.392, 8.412, 2.276], [0.24, 4.356, 1.984], [6.731, 3.372, 6.107], [2.001, 6.324, 9.328], [7.782, 3.124, 9.955], [8.81, 0.073, 8.289], [7.769, 6.292, 0.992], [3.859, 8.283, 5.624], [9.835, 4.871, 7.182]]}}, "structure_relaxed_by_dft": {"cubic_cell_side_angstrom": 10.733, "positions_angstrom": {"Al": [[5.552, 5.623, 4.29], [9.0, 1.784, 1.483], [4.039, 5.754, 1.709], [3.617, 4.92, 6.531], [0.077, 8.002, 7.194], [3.813, 0.164, 4.113]], "Hf": [[1.361, 8.032, 1.953], [1.857, 10.399, 8.272], [1.94, 2.491, 5.951], [7.058, 10.166, 0.027], [3.198, 3.118, 3.196], [10.122, 8.133, 10.072], [6.847, 9.666, 5.473], [7.5, 7.546, 8.057], [0.781, 10.408, 4.729], [8.929, 9.223, 2.854], [2.917, 3.359, 0.03], [5.299, 4.953, 9.211], [4.284, 1.697, 8.105]], "O": [[7.336, 8.556, 1.339], [5.765, 6.478, 1.668], [3.328, 3.268, 7.324], [6.721, 3.871, 8.193], [2.643, 9.414, 4.496], [8.307, 0.199, 1.692], [5.928, 6.854, 9.094], [0.91, 2.92, 0.708], [3.284, 7.693, 9.918], [0.206, 1.49, 5.752], [7.424, 2.16, 4.364], [10.636, 6.801, 5.825], [9.293, 4.95, 1.063], [0.945, 8.686, 8.865], [5.112, 9.158, 0.262], [3.362, 7.36, 2.129], [0.892, 4.139, 6.628], [2.723, 0.851, 6.903], [3.681, 5.721, 8.108], [9.672, 0.251, 3.929], [8.208, 6.108, 6.814], [3.924, 10.589, 9.168], [6.784, 10.001, 3.438], [7.994, 0.127, 6.489], [4.237, 10.152, 2.552], [9.043, 9.865, 10.074], [3.334, 1.953, 1.461], [9.466, 1.954, 10.572], [0.04, 0.775, 8.419], [2.028, 9.712, 0.992], [4.597, 4.7, 3.109], [0.149, 6.47, 8.3], [9.243, 8.63, 7.841], [1.615, 4.284, 9.467], [4.751, 1.784, 3.718], [5.727, 0.742, 0.844], [2.834, 6.442, 5.696], [3.941, 5.197, 10.726], [8.714, 3.175, 6.445], [5.281, 7.408, 4.217], [2.248, 1.563, 9.577], [0.82, 6.166, 2.994], [9.798, 2.73, 2.671], [5.977, 8.233, 6.744], [10.13, 8.591, 1.266], [8.626, 6.991, 2.766], [1.158, 3.524, 3.77], [9.863, 4.675, 4.775], [7.209, 5.091, 4.384], [2.533, 4.499, 1.78], [8.351, 8.455, 4.849], [0.92, 6.856, 0.274], [8.459, 7.002, 9.889], [4.65, 2.931, 9.669], [9.504, 3.822, 8.894], [5.285, 4.926, 5.943], [2.353, 1.237, 4.245], [0.245, 8.869, 3.52], [6.779, 4.774, 10.628], [6.792, 9.368, 8.894], [7.378, 1.181, 9.303], [4.88, 10.15, 5.314], [3.005, 4.04, 5.061], [7.423, 2.595, 1.353], [0.725, 9.54, 6.516], [5.653, 1.831, 6.73], [3.254, 8.843, 7.448]], "Zr": [[9.44, 2.324, 4.636], [6.428, 1.293, 2.673], [4.686, 8.562, 8.947], [8.712, 6.395, 4.644], [3.637, 0.054, 0.638], [0.333, 2.558, 9.543], [1.201, 5.429, 4.816], [5.381, 8.413, 2.268], [0.232, 4.356, 1.983], [6.726, 3.359, 6.105], [1.999, 6.322, 9.326], [7.779, 3.123, 9.958], [8.815, 0.075, 8.283], [7.754, 6.293, 0.985], [3.862, 8.285, 5.628], [9.824, 4.872, 7.181]]}}, "run_times": ["melt and quench on the learned potential PET-MAD-S 1.6 (with VASP's single points, to correct its pressure), 6 runs (99 to 102 atoms): 5,903 to 8,312 s each on 4 vCPUs (AMD EPYC).", "r²SCAN+rVV10 relaxation in VASP, 6 runs (99 to 102 atoms): 367 to 534 s each on 16 vCPUs (AMD EPYC, Intel Xeon).", "r²SCAN response to a field in VASP, 4 runs (102 atoms): 1,398 to 4,312 s each on 16 vCPUs (AMD EPYC, Intel Xeon).", "r²SCAN+rVV10 force constants in VASP, 4 runs (102 atoms): 508 to 913 s each on 16 vCPUs (AMD EPYC, Intel Xeon).", "r²SCAN+rVV10 elastic constants in VASP, 6 runs (99 to 102 atoms): 776 to 1,528 s each on 16 vCPUs (AMD EPYC, Intel Xeon).", "HSE06 levels in VASP, 4 runs (102 atoms): 160 to 622 s each on 16 vCPUs (AMD EPYC, Intel Xeon).", "r²SCAN optical spectrum in VASP, 4 runs (102 atoms): 637 to 1,105 s each on 16 vCPUs (AMD EPYC, Intel Xeon)."]}